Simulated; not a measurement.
{"formula": "FeInZrSe3", "space_group": "Cmcm", "property": "electric field gradients and quadrupole couplings", "method": {"name": "r²SCAN", "program": "dft", "known_error": "In our tests on 74 crystals, none a known magnet or with a U, 83 quadrupole couplings lay typically 10% from the measured ones, but small ones can be far off, and in four salts with nearly degenerate d orbitals Fe's Mössbauer splittings were mostly 1.6 to 3 times too large."}, "notes": ["The gradients are for atoms at rest. Vzz is the tensor's principal value of largest size. A coupling is the size of eQVzz/h, for the isotope's tabulated quadrupole moment Q (Stone, IAEA, INDC(NDS)-0833, 2021). A site's number counts its element's sites in the structure's order.", "Spin–orbit coupling is left out, which can move the gradients at and beside In. In our tests it moved some heavy elements' by next to nothing, and Bi's in Bi₂Se₃ by over half.", "The gradients are those of the magnetic state, whose order, uneven filling of the orbitals or slight distortion can give a site a gradient or an asymmetry that the structure's symmetry forbids. Where it makes a site's atoms differ, the largest is given. An NQR line leaves out the hyperfine field of that order, which would split it.", "The remaining notes are on the crystal's structure and ground state.", "Without a U, r²SCAN can turn an insulating sulfide or selenide with moments into a metal, as r²SCAN did GaV₄S₈ in our tests, though most such metals had no gap in HSE06 either.", "r²SCAN can give a metal moments that are too large, or that the real one lacks, and can choose the wrong order.", "r²SCAN puts the magnetic metals Cr, Fe and Co too low in energy beside many of their compounds, so this crystal's energy above the hull may be too high."], "caution": "Some of these results are doubtful; see the notes after them.", "values": {"sites": {"Fe": {"Vzz_1e21_V_per_m2": 3.24, "asymmetry": 0.16}, "In": {"Vzz_1e21_V_per_m2": 1.69, "asymmetry": 0.44, "Vzz_axis": "along c", "isotope": "115In", "quadrupole_coupling_size_MHz": 31.5, "highest_NQR_line_MHz": 5.17}, "Zr": {"Vzz_1e21_V_per_m2": 1.69, "asymmetry": 0.08, "isotope": "91Zr", "quadrupole_coupling_size_MHz": 7.18, "highest_NQR_line_MHz": 2.15}, "Se1": {"Vzz_1e21_V_per_m2": -2.77, "asymmetry": 0.79}, "Se2": {"Vzz_1e21_V_per_m2": -2.76, "asymmetry": 0.28}}}, "structure": {"cell": {"a": 3.835, "b": 14.761, "c": 10.067}, "sites": [["Fe", "4c", 0, 0.47, 0.25], ["In", "4c", 0, 0.7527, 0.25], ["Zr", "4a", 0, 0, 0], ["Se", "4c", 0, 0.0748, 0.25], ["Se", "8f", 0, 0.3734, 0.0558]], "relaxed_in": "r²SCAN", "starting_structure": "a calculated one from the Alexandria database"}, "ground_state": {"method": "r²SCAN", "program": "dft", "energy_above_hull_meV_per_atom": 124, "magnetic_order": "antiferromagnetic", "kind_of_order_is_decided_in_this_method": false}, "notes_on_the_results": {"notes": ["By Löwdin's projections, In's p orbital along the axis of Vzz holds 0.30 electrons, and the two across it 0.34 each on average. These counts move charge from anions to cations, so they compare only between sites with like neighbours, and to about 0.03 electron. In our tests an imbalance of under 0.2 electron followed the gradient poorly.", "At Fe, Zr, Se1 and Se2, a coarser mesh of k-points may change the gradient by up to a quarter, or by 0.04 × 10²¹ V/m² where it is small.", "The remaining notes are on the crystal's structure and ground state.", "The magnetic order is undecided, since the lowest states are too close to rank with confidence."]}, "run_times": {"this_property": ["r²SCAN single point with electric field gradients, 2 runs (24 atoms, spin-polarised): 69 s (360 k-points) and 73 s (168 k-points) on 16 vCPUs (AMD EPYC).", "r²SCAN single point (24 atoms, 160 k-points, spin-polarised): 81 s on 16 vCPUs (AMD EPYC).", "Together these used 59 vCPU-minutes."]}}